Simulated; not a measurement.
{"material": "amorphous Ge₄₇Te₃₆Se₁₇", "nominal_atomic_percent": {"Ge": 47.0, "Se": 17.0, "Te": 36.0}, "how_its_cells_were_made": "A learned potential (a NEP) cooled 6 melts of about 100 atoms (starting temperature 1200 K) at 0.7 to 2.1 K/ps, under 0.3 GPa, and another, PET-MAD, annealed them. VASP, in r²SCAN+rVV10 without spin, then relaxed each glass's atoms and volume at 0 K. The melts were cooled under a load, which was chosen to bring six trial glasses near their measured densities. So fast a quench leaves more disorder than a real glass has, and the composition may really crystallise or unmix.", "cell": "Number 2 of 6. One cell's values scatter about the glass's.", "atoms_in_the_cell": {"Ge": 47, "Se": 17, "Te": 36}, "structure": {"method": "A learned potential's quench, last relaxed in r²SCAN+rVV10 by our DFT code.", "cubic_cell_side_angstrom": 14.453, "positions_angstrom": {"Ge": [[3.42, 12.34, 0.82], [13.91, 8.46, 6.42], [7.22, 4.44, 13.19], [6.08, 4.88, 2.32], [8.48, 9.26, 9.39], [8.0, 4.64, 9.68], [2.92, 2.47, 1.68], [0.49, 7.96, 13.07], [4.09, 3.13, 4.94], [9.03, 8.13, 1.59], [2.77, 9.96, 7.41], [13.07, 7.77, 3.12], [13.35, 14.1, 4.69], [4.8, 10.32, 3.47], [11.46, 5.75, 2.52], [2.08, 3.43, 10.85], [5.16, 5.24, 11.85], [7.49, 1.23, 3.28], [11.56, 10.87, 4.85], [10.12, 12.47, 10.97], [13.42, 10.44, 3.14], [8.18, 12.45, 5.73], [3.38, 12.33, 10.27], [11.09, 0.35, 13.9], [5.64, 10.21, 13.98], [0.94, 2.27, 6.74], [12.02, 7.5, 10.21], [9.68, 14.37, 6.56], [4.11, 8.15, 14.19], [1.51, 6.29, 11.42], [6.24, 8.77, 6.23], [14.43, 12.82, 0.9], [14.41, 10.63, 9.95], [13.83, 2.09, 4.73], [7.94, 12.58, 12.3], [12.89, 0.39, 1.27], [12.93, 3.94, 13.52], [8.21, 4.86, 3.6], [14.05, 13.5, 9.17], [6.42, 11.12, 6.96], [7.8, 8.09, 11.46], [11.19, 1.99, 10.12], [13.63, 1.42, 9.96], [6.43, 2.47, 5.26], [10.12, 1.71, 4.27], [1.5, 9.56, 1.76], [5.32, 2.34, 9.5]], "Se": [[0.4, 12.63, 3.46], [4.54, 4.62, 9.57], [9.31, 11.04, 4.12], [5.97, 11.52, 1.55], [8.84, 5.94, 11.8], [0.26, 6.97, 4.76], [11.38, 14.23, 3.14], [9.52, 6.85, 3.8], [2.79, 3.75, 6.85], [11.58, 8.85, 6.19], [6.64, 8.67, 3.92], [0.7, 10.52, 6.32], [14.28, 3.3, 8.58], [7.93, 4.26, 5.89], [11.8, 2.89, 5.64], [3.65, 8.48, 2.26], [1.06, 12.77, 11.13]], "Te": [[2.99, 1.01, 3.93], [8.3, 9.94, 13.34], [13.94, 2.7, 2.11], [0.12, 1.97, 12.4], [12.97, 9.35, 12.04], [10.92, 6.83, 0.16], [9.43, 0.06, 9.34], [8.79, 13.8, 0.08], [2.53, 9.68, 10.04], [10.76, 10.59, 9.22], [5.81, 2.52, 1.2], [3.83, 7.77, 6.55], [2.7, 0.37, 0.07], [4.04, 12.15, 6.78], [5.23, 7.82, 11.21], [1.21, 14.17, 7.1], [3.35, 1.07, 10.56], [4.75, 12.46, 12.81], [6.67, 11.1, 9.54], [10.6, 2.68, 12.65], [12.25, 11.14, 0.95], [7.34, 2.39, 11.2], [14.28, 7.31, 8.66], [6.22, 13.54, 4.36], [3.9, 5.38, 3.61], [10.48, 4.09, 8.82], [13.35, 5.33, 11.26], [6.72, 6.75, 0.62], [2.96, 4.79, 13.29], [2.04, 10.06, 13.57], [11.99, 12.87, 6.63], [8.15, 7.5, 7.51], [9.88, 3.44, 2.08], [12.3, 13.29, 12.15], [0.37, 7.07, 1.15], [6.0, 0.9, 7.33]]}}, "density": {"method": "The volume that VASP's r²SCAN+rVV10 gave after the learned potential's quench.", "known_error": "It was about 4% under the measured density in 32 chalcogenide glasses and films.", "g_per_cm3": 5.14}, "thermal_conductivity": {"method": "Calculated by the harmonic theory of Allen and Feldman, in r²SCAN+rVV10 without spin, by our plane-wave PAW DFT code. That relaxed the cell's atoms again at its volume, to 0.003 eV/Å, and found its force constants by perturbation theory, at 300 eV and Γ. They were interpolated to 4×4×4 wavevectors, with the long-ranged forces of the Born charges. A mode's diffusivity sums its couplings to the others by the heat flux, and we gave that sum's delta function a Gaussian's standard deviation of 0.36 meV, which is four spacings of the lower half of the modes. The modes have Bose–Einstein statistics, and the structure is frozen at every temperature. Anharmonicity, the long free paths of sound waves, any electrons' heat and a film's interfaces are left out.", "known_error": "It usually reads low, and it failed its check on changes. For about 35 chalcogenide glasses and films at room temperature, it gave a median of about 0.75 of the measured value, and 0.6 to 1.15 for eight in ten. Most bulk selenides read about 0.7, as did Ge₂Sb₂Te₅, the best-measured film, while one laboratory's films and two Te-rich glasses mostly read high. It followed the changes among bulk Ge–Ga–Se glasses, but among like tellurides it did worse than assuming none. Other temperatures are unchecked, and many such glasses soften or crystallise below 600 K.", "at_300_k_w_per_m_k": 0.154, "along_x_y_and_z_at_300_k_w_per_m_k": [0.16, 0.143, 0.158], "by_temperature_w_per_m_k": {"100 K": 0.141, "150 K": 0.148, "200 K": 0.151, "250 K": 0.153, "300 K": 0.154, "400 K": 0.154, "500 K": 0.155, "600 K": 0.155}}, "dielectric_response": {"method": "Perturbation theory in r²SCAN+rVV10 by our DFT code, on one shifted k-point, with the ions' part from the harmonic modes at Γ. One soft mode can dominate that part in a cell.", "known_error": "These weren't checked against measurements, and defect levels in a quenched cell's gap can inflate them. In 99 chalcogenide cells the electronic constant was a median 6% above that of a method in VASP, and the static one 9%. In this cell, the program warned that the k-points may be too few for this response.", "electronic_dielectric_constant": 14.8, "static_dielectric_constant": 25.5, "mean_born_charges_e": {"Ge": 1.98, "Se": -1.98, "Te": -1.65}}, "notes_on_the_results": {"remarks": ["1 of the 6 melts showed Bragg peaks at first, and ended amorphous only when cooled again, faster."]}, "run_times": ["r²SCAN+rVV10 relaxation, perturbation theory with a field and Allen–Feldman sums in our DFT code (100 atoms): 1,307 s on 16 vCPUs (AMD EPYC)."]}